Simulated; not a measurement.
{"formula": "CdSO4", "space_group": "Pmn2_1", "property": "relaxed structure and ground state", "method": {"name": "vdW-DF-cx", "program": "VASP 6.6.1", "in_general": "The crystal is relaxed with density functional theory in VASP, a plane-wave PAW code, using vdW-DF-cx, a nonlocal van der Waals functional, with spin. DFT starts from a learned potential's guess (PET-MAD or PET-OMat) where that lies near the starting structure, and from the starting structure too where the guess goes far. A few collinear magnetic orders are tried wherever a moment survives, and the relaxation keeps the starting symmetry unless such an order lowers it. All this is at 0 K, for perfectly ordered crystals, without zero-point energy, spin–orbit coupling or a Hubbard U. VASP gives the energies, forces and stresses, and our own optimiser moves the atoms and the cell, with the stress corrected for the finite cutoff.", "caveats": ["This is the usual orthorhombic CdSO₄. We have no sound structure of the trigonal form that has also been reported."]}, "values": {"volume_Å3_per_atom": 12.21, "density_g_per_cm3": 4.73, "formation_energy_eV_per_atom": -1.417, "band_gap_eV": 3.28, "least_direct_gap_eV": 3.58, "magnetic_order": "none"}, "structure": {"cell": {"a": 6.565, "b": 4.707, "c": 4.74}, "sites": [["Cd", "2a", 0, 0.1414, 0], ["S", "2a", 0, 0.6646, 0.4786], ["O", "2a", 0, 0.3543, 0.4215], ["O", "2a", 0, 0.7002, 0.791], ["O", "4b", 0.1809, 0.8059, 0.345]], "relaxed_in": "vdW-DF-cx", "starting_structure": "a measured one from the Crystallography Open Database", "before_relaxation": {"space_group": "Pmn2_1", "cell": {"a": 6.558, "b": 4.698, "c": 4.719}, "sites": [["Cd", "2a", 0, 0.1416, 0], ["S", "2a", 0, 0.6657, 0.4806], ["O", "2a", 0, 0.36, 0.4203], ["O", "2a", 0, 0.7009, 0.7921], ["O", "4b", 0.1798, 0.8052, 0.3513]]}}, "measured": ["Measured at an unlisted temperature: a = 6.558 Å, b = 4.698 Å and c = 4.719 Å (Zeitschrift für Kristallographie 153, 121, 1980; COD 8103529). The relaxed volume is 0.7% larger. In the measured cell, the relaxed fractional coordinates put every atom within 0.04 Å of its measured place."], "notes_on_the_results": {"notes": ["Relaxed CdSO₄: space group Pmn2_1, 12 atoms in the primitive cell, 12.21 Å³ per atom, 4.73 g/cm³", "Neighbours: Cd has 8 O at 2.23 to 2.92 Å. S has 4 O (2 at 1.49 and 2 at 1.50 Å). O1 has 1 S at 1.49 Å and 2 Cd at 2.23 and 2.92 Å. O2 has 1 S at 1.49 Å and 2 Cd at 2.30 and 2.81 Å. O3 has 1 S at 1.50 Å and 2 Cd at 2.23 and 2.56 Å. The shortest Cd–S distance is 3.19 Å.", "Formation energy: −1.417 eV per atom, from hcp Cd (space group P6_3/mmc), orthorhombic S₈ (space group Fddd) and O₂ molecules.", "Magnetism: no moments survive from a start with parallel spins.", "Band gap (vdW-DF-cx): 3.28 eV, indirect, from the zone-boundary point k = (0, 0.5, 0) to Γ. The least direct gap is 3.58 eV, at Γ. Here k is in the reciprocal axes of the conventional cell."]}, "run_times": {"this_calculation": ["VASP, vdW-DF-cx single point, 2 runs (12 atoms): 37 s (36 k-points, spin-polarised, light settings) and 67 s (150 k-points) on 16 vCPUs (Intel Xeon).", "The learned potential PET-OMat, finite-difference Hessian to precondition DFT's relaxation (12 atoms): 10 s on 4 vCPUs (Intel Xeon).", "VASP, vdW-DF-cx relaxation (12 atoms, 36 k-points, 4 steps): 2.5 min on 16 vCPUs (AMD EPYC).", "VASP, vdW-DF-cx single point with band energies (12 atoms, 72 k-points, bands at 131 k-points): 1.8 min on 16 vCPUs (Intel Xeon).", "Together these used 97 vCPU-minutes."]}}